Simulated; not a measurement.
{"formula": "Ba2GaSi", "space_group": "Amm2", "property": "magnetic ground state among collinear orders", "method": {"name": "r²SCAN", "program": "dft", "known_error": "On metals with no moment on V to Ni or in an f shell in our tests, it told rightly whether a magnet has a net moment or is an antiferromagnet in 4 of 7, gave moments to 7 of 18 that have no magnetic order, and made weak magnets' moments several times too large. Its competing phases and elements may have used any of our builds. Put on one zero, their energies agreed within 0.13 meV per atom in nine of ten, but about one magnetic run in fifty ended in another state."}, "notes": ["The moments are spins alone, and a site's is that within a sphere whose radius is about 0.4 of its atom's shortest bond.", "A label such as Ba1 counts that element's sites, in the structure's order."], "caution": "Some of these results are doubtful; see the notes after them.", "structure": {"cell": {"a": 4.296, "b": 4.998, "c": 12.56}, "sites": [["Ba", "2a", 0, 0, 0], ["Ba", "2b", 0.5, 0, 0.2791], ["Ga", "2a", 0, 0, 0.6961], ["Si", "2b", 0.5, 0, 0.5808]], "relaxed_in": "r²SCAN", "starting_structure": "a calculated one from the Open Quantum Materials Database"}, "values": {"magnetic_order": "ferromagnetic", "kind_of_order_is_decided_in_this_method": false, "net_moment_μB_per_formula_unit": 0.59, "magnetisation_T": 0.051, "site_moments_μB": {"Ba1": 0.05, "Ba2": 0.08, "Ga": 0.08}, "spin_polarisation_at_fermi_level_percent": -23, "list_of_orders": [{"order": "parallel spins", "energy_meV_per_magnetic_atom": 0}, {"order": "no moments", "energy_meV_per_magnetic_atom": 6.1}]}, "ground_state": {"method": "r²SCAN", "program": "dft", "energy_above_hull_meV_per_atom": 21}, "notes_on_the_results": {"notes": ["By their coarse meshes of k-points, the list's energies can be several meV off.", "The polarisation is averaged over about 0.1 eV, and is negative since it favours the minority spin.", "The magnetic order is undecided, since a rougher run with opposed spins, which are slight within the atomic spheres, ended near or below parallel spins and wasn't followed up. The values are for the lowest of the other states. DFT often gives a metal weak moments that the real one lacks, so this one's may not be real.", "No state is clearly lower than this one, of those found from seven collinear starts. The list's distances and energies, per Ba or Ga atom, are from rougher runs with fewer k-points, on the structure relaxed from parallel spins. With the two compared states relaxed and with the full k-points, the best other state lies 4.7 meV per Ba or Ga atom higher. One rougher run, whose opposed spins are slight within the atomic spheres, ended 0.7 meV per Ba or Ga atom below parallel spins, and isn't counted among the other states. So parallel spins may lead by less or not at all."]}}